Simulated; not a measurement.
{"film": "amorphous In–Ga–Zn oxide (In:Ga:Zn = 5:1:3)", "defect": "one added H", "method": "Plane-wave PAW DFT in VASP 6.6.1, with the potentials In_d, Ga_d_GW, Zn, O and H, at 450 eV, in a periodic amorphous cell of about 72 metal atoms, made self-consistent at the one k-point (¼, ¼, ¼). Each run begins with a rough one in PBEsol, which in a charged cell gives a BRMIX warning, as it starts from neutral atoms. Every run is a single point at a structure that r²SCAN relaxed in our DFT code, in a cell that a learned potential had quenched. A defect's structure is a minimum from a search about one site. It needn't be the lowest there, nor its charge the stable one. The cell has one defect for about 100 O, and a uniform background cancels any charge. Its O are matched to the perfect film's by the least movement, which also names any vacant site, and a distance from the defect is from the nearest of that site and its H. r²SCAN and LAK are meta-GGAs, and HSE06 is a screened hybrid. A quadrupole coupling, as NMR sees it, is C_Q = eQV_zz/h, where V_zz is the largest principal value in size of the electric field gradient at the nucleus, with the atoms at rest and no spin. η is that tensor's asymmetry, from 0 to 1, and near 1 the sign of C_Q means little. Q is 2.85783 for ²H, −25.58 for ¹⁷O, 772 for ¹¹⁵In, 107 for ⁷¹Ga and 122 for ⁶⁷Zn, in mb (Pyykkö, Mol. Phys. 116, 1328, 2018), the last good to 8%. The cores are frozen, so their polarisation is left out. The atoms described are any H, any hydroxyl's O, the nearest metal to any H on metal and, where electrons are trapped, the nearby metal or pair of metals whose spheres gain most s electrons in r²SCAN. Beside an H, those must also match the metals that hold the electrons in our DFT code. If that leaves no O or no metal, the most changed one is added, which is that within 4 Å whose 1s level the defect moves most, up or down. In, Ga and Zn count as bonded to O within 2.65, 2.35 and 2.5 Å, and to H within 2.45, 2.2 and 2.25, and H to O within 1.3.", "film's_making": "The film is modelled by 6 cubic, periodic and stoichiometric cells of 168 atoms, with no surface and no hydrogen of their own. A learned potential cooled each from a melt, at 10 K/ps from 1,900 to 700 K, at no pressure. 2 more of this film's cells were dropped for beginning to crystallise. r²SCAN relaxed the cells to zero pressure, though a cube keeps a shear stress of about 1 GPa, and aged them: it put a vacancy (neutral, and +2) or a proton at each O, or a hydride beside each metal atom, relaxed, undid that and relaxed again, and kept any form that was over 0.04 eV lower with no O–O or metal–metal bond. A wider search can still find lower ones. A sputtered or ALD film isn't made so, and its structure may differ.", "known_errors": "Against PySCF's r²SCAN with all electrons in 11 small molecules, the gradients at In, Ga and Zn were on average 10 to 12% too small with the usual potentials, and 2 to 4% with semicore ones, which free the next s and p shells. With either they were about 4% too small at O, and 3% too large at H. In four cells of amorphous InGaZnO₄, semicore potentials raised In's by 10%, Ga's by 9% and Zn's by 4%. No value here is corrected for that. In five defects' cells with the usual potentials, a cutoff of 600 eV or four k-points moved an element's in r²SCAN by under 1% on average. No larger cell was tried, and no second code has repeated a film.", "lab_check": "Against seven measured couplings of Zn, Ga and O in crystalline oxides and hydroxides, r²SCAN's median miss was 20%, which misses our bar of 15%, LAK's 20% and HSE06's 18%. r²SCAN's were 20 to 26% too small at three Ga, 43% at the one Zn, and up to 17% too large at three O. With semicore potentials, which we tried afterwards, its median miss was 18%. We found none at In or H, or in a film.", "series": "Quadrupole couplings: added H atoms in amorphous In–Ga–Zn oxide (In:Ga:Zn = 5:1:3)", "cell": {"name": "cell 3, site 114", "atoms_with_no_defect": "In40 Ga8 Zn24 O96", "side_Å": 12.96, "film's_density_g/cm³": 6.31}, "charge": "−1", "hydrogen_is": "a hydroxyl", "atoms_within_4_Å_of_the_defect_or_described_below,_by_their_numbers_in_this_cell,_xyz_in_Å": "H 168: 0.00 0.00 0.00; O 138: 0.97 -0.04 -0.13; O 127: -1.24 1.43 0.28; In 37: 0.90 2.27 0.10; O 114: -1.08 -0.69 -2.16; O 87: -0.35 -0.50 2.46; In 18: 0.83 -1.60 -1.85; In 4: 1.58 -1.14 1.72; Ga 40: -1.17 1.15 2.16; O 82: 1.31 -2.63 0.20; In 30: -1.28 1.40 -2.37; O 156: 0.49 2.35 -2.02; Zn 66: -1.94 -1.61 2.03; O 115: 0.49 2.32 2.29; O 79: -2.27 -2.60 0.44; In 3: -3.37 0.97 0.13; O 74: -2.98 0.08 1.98; Zn 57: -2.22 -2.34 -1.64; O 73: 1.86 -0.06 -3.34; O 81: -0.52 -3.38 -1.74; In 0: 3.68 1.94 -0.29", "about_this_form": ["This form is a minimum in r²SCAN, but not in HSE06. Relaxing it in HSE06 in our DFT code led to another structure, with a move of 0.6 Å and a formation energy about 0.1 eV lower. All values here, HSE06's included, are at r²SCAN's structure.", "In r²SCAN this form's highest filled level lies over the conduction edge or within 0.3 eV of it, so in a larger cell the band may take its electrons.", "Its H is bonded as at charge +1, and metals nearby trap the two further electrons. Except in Ga-rich films with no In, such forms nearly always lie over their site's form at +1 in HSE06, even with the Fermi level at the conduction edge."], "nuclei": [{"nucleus": "²H of atom 168", "is": "a hydroxyl's H", "neighbours_(and_how_many_O_each_metal_has)": "nearest O at 0.982 and 1.91 Å; its O has In at 2.24 Å (6 O), In at 2.31 Å (5 O), In at 2.33 Å (6 O)", "C_Q_MHz": {"r²SCAN": 0.247, "LAK": 0.246, "HSE06": 0.249}, "η": {"r²SCAN": 0.02, "LAK": 0.03, "HSE06": 0.02}}, {"nucleus": "¹⁷O of atom 138", "is": "a hydroxyl's O", "neighbours_(and_how_many_O_each_metal_has)": "In at 2.24 Å (6 O), In at 2.31 Å (5 O), In at 2.33 Å (6 O); H at 0.982 Å", "from_the_defect_Å": 0.98, "in_the_perfect_film": "In at 2.05 Å (5 O), In at 2.06 Å (5 O), In at 2.19 Å (6 O)", "moved_from_there_Å": 1.75, "in_the_perfect_film_in_r²SCAN": {"C_Q_MHz": 6.11, "η": 0.43}, "C_Q_MHz": {"r²SCAN": -4.98, "LAK": -5.42, "HSE06": -4.93}, "η": {"r²SCAN": 0.4, "LAK": 0.38, "HSE06": 0.42}}, {"nucleus": "¹¹⁵In of atom 0", "is": "a metal with a share of the trapped electrons", "neighbours": "O at 2.11, 2.23, 2.27 and 2.43 Å; nearest metal In at 2.82 Å", "from_the_defect_Å": 4.17, "in_the_perfect_film": "O at 2.05, 2.08, 2.16, 2.16 and 2.23 Å; nearest metal In at 3.13 Å", "moved_from_there_Å": 0.32, "s_electrons_gained_in_r²SCAN": 0.18, "in_the_perfect_film_in_r²SCAN": {"C_Q_MHz": -163, "η": 0.71}, "C_Q_MHz": {"r²SCAN": -298, "LAK": -314, "HSE06": -320}, "η": {"r²SCAN": 0.19, "LAK": 0.18, "HSE06": 0.18}}], "other_atoms_within_4_Å": {"columns": "the atom (and its neighbours), its distance from the defect in Å, C_Q in MHz in the perfect film in r²SCAN, the same here in r²SCAN, LAK and HSE06, and η here in r²SCAN", "rows": ["O 127 (In3Ga, was In2Ga) 1.91 5.32 4.52 4.21 4.81 0.14", "In 37 (5 O) 2.44 -118 -86 -88 -93 0.21", "O 114 (In3Zn) 2.51 3.42 3.12 2.89 3.26 0.87", "O 87 (In2GaZn) 2.54 3.12 -3.11 -3.02 -3.24 0.88", "In 18 (6 O) 2.58 198 -208 -207 -220 0.76", "In 4 (6 O) 2.60 -168 199 194 208 0.51", "Ga 40 (5 O) 2.71 -24.8 -19.8 -20.0 -20.4 0.56", "O 82 (In4, was In3) 2.95 -3.12 3.09 2.92 3.27 0.59", "In 30 (6 O, was 5 O) 3.03 329 348 346 363 0.43", "O 156 (In3) 3.13 4.91 4.45 4.11 4.72 0.06", "Zn 66 (4 O) 3.24 16.2 17.5 17.9 17.9 0.73", "O 115 (In2Ga2) 3.30 2.42 -2.24 -2.14 -2.38 0.55", "O 79 (In2Zn2) 3.48 -3.01 3.35 3.06 3.57 0.65", "In 3 (5 O) 3.51 -177 -204 -202 -216 0.31", "O 74 (InGaZn2) 3.58 2.19 2.21 -2.08 2.31 0.89", "Zn 57 (5 O) 3.62 21.0 19.9 20.4 20.0 0.26", "O 73 (In3Zn) 3.82 -1.72 -1.66 -1.53 -1.79 0.29", "O 81 (In3Zn) 3.84 1.60 -1.85 -1.71 -2.00 0.59"]}, "run_times": ["r²SCAN ground state, with core levels and field gradients, in VASP, 2 runs (168 to 169 atoms): 543 to 743 s each on 16 vCPUs (AMD EPYC, Intel Xeon).", "LAK ground state, with core levels and field gradients, in VASP (169 atoms): 919 s on 16 vCPUs (AMD EPYC).", "HSE06 ground state, with core levels and field gradients, in VASP (169 atoms): 2,959 s on 16 vCPUs (AMD EPYC)."]}